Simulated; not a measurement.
{"formula": "VFe14Co", "space_group": "Cmmm", "property": "orbital make-up of the electronic states", "method": {"name": "r²SCAN, with Löwdin's projections of the states", "program": "our DFT code", "known_error": "In our tests on 61 crystals, our DFT code and VASP agreed within 0.05 eV on a centre and 1 point on a share nine times in ten, but another choice of orbitals often changes a share by 10 to 60% of itself, and typically moves a centre by 0.1 eV, or by 0.3 for an early metal's d and 0.7 for a metal's p."}, "notes": ["Our DFT code projects the states on free atoms' orbitals, made orthogonal by Löwdin's method, and our own script averages over energy, so counts and shares are approximate.", "A shell's centre is the mean energy of the middle 80% of its filled states, over all its element's atoms, and its marks are the means around their 10% and 90% points. Its count includes its share of the bonds, so a formally empty shell has one too.", "Energies are from the Fermi level, and states are counted down to −12 eV, or −17 for V 3d. A shell may have gaps between its marks, so its centre is a mean and needn't be a level. Weight in a distant band can pull a mark far out, and the centre too.", "Densities of states are of both spins, and are converged to about 5%, except beside narrow peaks and in dips. Those at the Fermi level are averaged over about 0.1 eV, so beside a steep edge they take in its tail.", "The rest of the states lies in shells that aren't named, such as most elements' outer s, or in no orbital, as between the atoms. Most metals' empty p shells aren't projected on, so their neighbours' counts and shares take in part of that weight.", "The remaining notes are on the crystal's structure and ground state.", "r²SCAN puts the magnetic metals Cr, Fe and Co too low in energy beside many of their compounds, so one that has been made can seem unstable, most of all where that element is among its competing phases.", "r²SCAN can give a metal moments that are too large, or that the real one lacks, and can choose the wrong order."], "values": {"filled_shells": {"V 3d": {"electrons_per_atom": 3.9, "centre_eV": -2.58, "lower_mark_eV": -4.4, "upper_mark_eV": -1.0}, "Fe 3d": {"electrons_per_atom": 6.8, "centre_eV": -2.39, "lower_mark_eV": -4.4, "upper_mark_eV": -0.8}, "Co 3d": {"electrons_per_atom": 7.8, "centre_eV": -2.59, "lower_mark_eV": -4.5, "upper_mark_eV": -1.1}}, "states_at_the_fermi_level_per_eV_per_atom": 0.55, "mean_states_per_eV_per_atom_in_ranges_from_the_fermi_level": {"−1.5 to 0 eV": 1.34, "−0.3 to 0 eV": 0.65, "0 to 0.3 eV": 0.43, "0 to 1.5 eV": 0.56}, "shares_at_the_fermi_level_percent": {"Fe 3d": 81, "V 3d": 3, "Co 3d": 2, "the rest": 13}, "states_at_the_fermi_level_per_eV_per_atom_of_its_element": {"V 3d": 0.28, "Fe 3d": 0.51, "Co 3d": 0.2}}, "structure": {"cell": {"a": 5.719, "b": 8.1, "c": 8.073}, "sites": [["V", "2a", 0, 0, 0], ["Fe", "2c", 0.5, 0, 0.5], ["Fe", "2d", 0, 0, 0.5], ["Fe", "4e", 0.25, 0.25, 0], ["Fe", "4f", 0.25, 0.25, 0.5], ["Fe", "8n", 0, 0.2497, 0.2515], ["Fe", "8o", 0.2534, 0, 0.2498], ["Co", "2b", 0.5, 0, 0]], "relaxed_in": "r²SCAN", "starting_structure": "a calculated one from the Alexandria database"}, "ground_state": {"method": "r²SCAN", "program": "our DFT code", "energy_above_hull_meV_per_atom": 10, "magnetic_order": "ferrimagnetic"}, "notes_on_the_results": {"notes": ["Within 1.5 eV of the Fermi level the density of states, per eV and atom and averaged over about 0.1 eV, is highest (2.00) at the lower end of that range. Within 1.5 eV of the Fermi level it is lowest (0.35) at +0.30 eV."]}, "run_times": {"this_property": ["Our DFT code, r²SCAN single point with density of states (16 atoms, 320 k-points, 1,568-point k-mesh for the density of states, spin-polarised): 98 s on 16 vCPUs (AMD EPYC)."]}}